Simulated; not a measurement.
{"formula": "BaO", "space_group": "P6_3/mmc", "property": "Seebeck coefficient against doping and temperature", "of": {"carriers": "holes"}, "method": {"name": "Boltzmann equation at a constant relaxation time, on r²SCAN's bands with spin–orbit coupling", "program": "The DFT code and BoltzTraP2 26.3.1"}, "notes": ["BoltzTraP2 interpolated the bands from 164 k-points that symmetry leaves distinct, and misses further points near the edges by about 1 meV.", "Each mass is that of one parabolic band with as many holes and the same conductivity or Seebeck coefficient.", "The values without an axis are for grains of all orientations side by side.", "While one sign of carrier conducts, the coefficient depends on how the relaxation time changes with energy, and not on its length. The second set of values has scattering in proportion to the density of states, which in doped crystals missed measurements by more, nearly always falling short, and sometimes had the wrong sign.", "Doping only moves the Fermi level in the static crystal's bands, which is crude at 10²¹ per cm³. Phonon drag and polarons are left out, and whether the crystal can be so doped or so heated isn't calculated.", "The remaining notes are on the crystal's structure and ground state.", "A real form can lie above another if it is made at high pressure or temperature. DFT can also misrank two forms, as r²SCAN puts rutile above anatase, and hcp Co above bcc.", "The gap in r²SCAN is typically 20 to 30% too narrow, by our tests."], "caution": "Some of these results are doubtful; see the notes after them.", "structure": {"cell": {"a": 3.787, "c": 6.616}, "sites": [["Ba", "2c", "1/3", "2/3", 0.25], ["O", "2a", 0, 0, 0]], "relaxed_in": "r²SCAN", "starting_structure": "a calculated one from the Materials Project"}, "values": {"net_doping_per_cm3": [1e+18, 1e+19, 1e+20, 1e+21], "seebeck_coefficient_microvolt_per_K": {"300 K": [696, 498, 305, 146], "600 K": [811, 613, 416, 228], "900 K": [860, 662, 464, 269]}, "seebeck_coefficient_with_scattering_by_density_of_states_microvolt_per_K": {"300 K": [608, 411, 220, 72], "600 K": [728, 530, 334, 158], "900 K": [798, 600, 402, 215]}, "seebeck_coefficient_by_axis_microvolt_per_K": {"a": {"300 K": [698, 501, 308, 148], "600 K": [810, 612, 414, 226], "900 K": [857, 658, 460, 265]}, "c": {"300 K": [693, 496, 303, 145], "600 K": [812, 614, 417, 230], "900 K": [864, 666, 468, 273]}}, "conductivity_over_relaxation_time_1e18_per_ohm_m_s": {"300 K": [0.022, 0.22, 2.2, 20], "600 K": [0.018, 0.18, 1.8, 18], "900 K": [0.016, 0.16, 1.6, 16]}, "conductivity_over_relaxation_time_by_axis_1e18_per_ohm_m_s": {"a": {"300 K": [0.016, 0.16, 1.6, 15], "600 K": [0.014, 0.14, 1.4, 13], "900 K": [0.012, 0.12, 1.2, 12]}, "c": {"300 K": [0.033, 0.33, 3.3, 29], "600 K": [0.028, 0.28, 2.8, 26], "900 K": [0.025, 0.25, 2.5, 24]}}, "fermi_level_below_the_valence_band_top_eV": {"300 K": [-0.14, -0.08, -0.02, 0.07], "600 K": [-0.35, -0.23, -0.11, 0.02], "900 K": [-0.58, -0.4, -0.22, -0.03]}, "conductivity_mass_in_electron_masses": {"300 K": [1.3, 1.3, 1.3, 1.4], "600 K": [1.5, 1.5, 1.5, 1.6], "900 K": [1.7, 1.7, 1.7, 1.8]}, "seebeck_mass_in_electron_masses": {"300 K": [4.8, 4.8, 4.9, 5.9], "600 K": [5.8, 5.8, 5.9, 6.1], "900 K": [5.7, 5.7, 5.7, 5.7]}, "highest_power_factor_over_relaxation_time_1e10_W_per_m_K2_s": {"300 K": 42, "600 K": 91, "900 K": 110}, "doping_at_that_power_factor_per_cm3": {"300 K": 1e+21, "600 K": 1e+21, "900 K": 1e+21}, "seebeck_coefficient_at_that_power_factor_microvolt_per_K": {"300 K": 146, "600 K": 228, "900 K": 269}, "gap_of_these_bands_eV": 2.9}, "ground_state": {"method": "r²SCAN", "program": "dft", "energy_above_hull_meV_per_atom": 15, "magnetic_order": "none"}, "notes_on_the_results": {"notes": ["The bands have a gap of 2.90 eV, against a gap of 2.90 eV without spin–orbit coupling.", "Within 0.3 eV of their top, the valence bands have maxima at Γ (one valley), at M (3 valleys), at H (2 valleys, 0.01 eV lower), at H (2 valleys, 0.08 eV lower) and further off at other points. Valleys with a barrier of under 15 meV between them count as one.", "The highest power factor is sought among the dopings of 10¹⁷ to 10²¹ per cm³ that give the coefficient the carriers' own sign, and leave the Fermi level within 0.5 eV of the gap. At 300, 600 and 900 K it is still rising at one of those limits.", "The remaining notes are on the crystal's structure and ground state.", "The crystal lies 15 meV per atom above another structure of this formula, a measured one (COD 9008599) in space group Fm-3m."], "on_the_method": {"known_error": "In our only tests with gaps over 1 eV in r²SCAN, on three oxides and TiCoSb, whose gaps reach 2.2 eV, it fell short of all 14 measured coefficients, typically by a third."}}, "run_times": {"this_property": ["r²SCAN+SOC single point with band energies, 2 runs (4 atoms, 144 k-points): 7 s (bands at 3 k-points) and 12 s (bands at 56 k-points) on 4 vCPUs (AMD EPYC).", "r²SCAN+SOC single point with band energies (4 atoms, 144 k-points, bands at 137 k-points): 7 s on 16 vCPUs (AMD EPYC).", "BoltzTraP2, band interpolation and Boltzmann transport (4 atoms, 8 bands, 164 irreducible k-points): 7 s on 4 vCPUs (AMD EPYC).", "BoltzTraP2, band interpolation and search for valleys (4 atoms, 8 bands, 164 irreducible k-points): 3 s on 4 vCPUs (AMD EPYC).", "Together these used 3.8 vCPU-minutes."]}}